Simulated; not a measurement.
{"formula": "GaAlGe", "space_group": "Pnma", "property": "band gap", "method": {"name": "HSE06, without phonons or spin–orbit coupling", "program": "dft", "known_error": "In our tests HSE06 closed several narrow gaps, of up to 0.3 eV, and an optical one of 0.75 eV. A zero can also be false where the real crystal has a lower symmetry."}, "structure": {"cell": {"a": 8.056, "b": 4.185, "c": 7.085}, "sites": [["Ga", "4c", 0.0825, 0.25, 0.071], ["Al", "4c", 0.1449, 0.25, 0.5541], ["Ge", "4c", 0.3395, 0.25, 0.8407]], "relaxed_in": "r²SCAN", "starting_structure": "a calculated one from the Alexandria database"}, "values": {"band_gap_eV": 0.0}, "ground_state": {"method": "r²SCAN", "program": "dft", "energy_above_hull_meV_per_atom": 133, "band_gap_eV": 0.0, "magnetic_order": "none"}, "run_times": {"this_property": ["HSE06 single point with band energies (12 atoms, 72 k-points, bands at 10 k-points): 20 s on 16 vCPUs (AMD EPYC)."]}}